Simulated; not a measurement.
{"formula": "Sr6Te3SeS2", "space_group": "C2/m", "property": "surface energy and band edges", "of": {"face": "(0 1 0)", "termination": "Sr2TeS, with Sr2TeSe at 2.26 Å beneath it as cut"}, "method": {"name": "r²SCAN+rVV10 on a slab, with HSE06 for the band edges that are marked so", "program": "dft", "known_error": "In our tests on ten faces, ionisation energies were on average 0.4 eV off in HSE06 and 0.8 in r²SCAN, and up to 1.1 and 1.7 too low (MgO), and seven faces' affinities 0.3 and 0.4 eV off on average, and up to 0.9 and 1.2; the surface energy is untested."}, "notes": ["The band edges are the crystal's own, and leave out the face's states in the gap.", "The cut breaks 6.9 Sr–S (3.08 Å) and 6.9 Sr–Te (3.26 Å) bonds per nm², for the two new faces together.", "The slab is bare and stoichiometric. A learned potential (PET-OMat) chose its cut and starting positions, from which r²SCAN+rVV10 relaxed it, with its middle held. A reconstruction may have been missed.", "The remaining notes are on the crystal's structure and ground state.", "The gap in r²SCAN+rVV10 is typically 20 to 30% too narrow, by our tests.", "With spin–orbit coupling a gap in r²SCAN+rVV10 is usually too narrow, so it needn't be nearer the real one than the gap without."], "structure": {"cell": {"a": 7.793, "b": 13.497, "c": 7.841, "beta": 109.35}, "sites": [["Sr", "4i", 0.2371, 0, 0.7283], ["Sr", "8j", 0.246, 0.3304, 0.7295], ["Te", "2a", 0, 0, 0], ["Te", "4g", 0, 0.3351, 0], ["Se", "2d", 0, 0.5, 0.5], ["S", "4h", 0, 0.1668, 0.5]], "relaxed_in": "r²SCAN+rVV10", "starting_structure": "a calculated one from the Alexandria database", "slab": {"atoms": 36, "thickness_A": 20.2, "surface_cell": {"a": 7.79, "b": 7.84, "gamma": 109.4}}}, "values": {"surface_energy_J_per_m2": 0.83, "ionisation_energy_eV": 4.45, "electron_affinity_eV": 2.42, "ionisation_energy_hse06_eV": 4.66, "electron_affinity_hse06_eV": 2.22, "gap_at_face_eV": 1.89, "filled_surface_states_above_valence_top_eV": 0.14, "tensile_surface_stress_averaged_over_directions_N_per_m": 0.6, "outer_atoms_move_out_from_slab_middle_A": {"Te": 0.28, "S": -0.25, "Sr": -0.17}}, "ground_state": {"method": "r²SCAN+rVV10", "program": "dft", "energy_above_hull_meV_per_atom": 35, "magnetic_order": "none"}, "notes_on_the_results": {"notes": ["The values leave out spin–orbit coupling, which takes the crystal's gap from 2.03 to 1.79 eV, and can move both band edges."]}, "run_times": {"this_property": ["The learned potential PET-OMat, first guess at the structure, which DFT may not use (12 atoms): 13 s on 4 vCPUs (AMD EPYC).", "The learned potential PET-OMat, screening and relaxations of candidate slabs, 3 runs (at most 128 atoms): from 41 s (1 face) to 4.0 min (17 faces) on 16 vCPUs, summing to 5.6 min.", "r²SCAN+rVV10 relaxation in a fixed cell, 6 runs (cell with vacuum, 4 steps): from 13 s (24 atoms, 9 k-points) to 61 s (72 atoms, 4 k-points) on 16 vCPUs, summing to 4.2 min.", "r²SCAN+rVV10 single point, 8 runs (cell with vacuum): from 12 s (24 atoms, 9 k-points) to 1.9 min (72 atoms, 4 k-points) on 16 vCPUs, summing to 5.1 min.", "r²SCAN+rVV10 single point, 4 runs: from 13 s (24 atoms, 4 k-points, cell with vacuum) to 26 s (12 atoms, 36 k-points) on 4 vCPUs, summing to 83 s.", "r²SCAN+rVV10 single point with band energies, 3 runs (cell with vacuum): from 51 s (36 atoms, 9 k-points, bands at 20 k-points) to 2.8 min (72 atoms, 4 k-points, bands at 14 k-points) on 16 vCPUs (Intel Xeon), summing to 6.1 min.", "r²SCAN+rVV10 single point with band energies (12 atoms, 3×3×3 k-mesh, bands at 1 k-point): 13 s on 4 vCPUs (Intel Xeon).", "HSE06 single point with band energies (12 atoms, 3×3×3 k-mesh, bands at 4 k-points): 18 s on 16 vCPUs (AMD EPYC).", "HSE06 single point, 3 runs (cell with vacuum): from 50 s (24 atoms, 4 k-points) to 2.5 min (48 atoms, 2 k-points) on 16 vCPUs (Intel Xeon), summing to 4.9 min.", "Together these used 7.1 vCPU-hours.", "These runs were for 3 cuts of its faces together."]}}